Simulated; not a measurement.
{"kind": "the pinning of a ferroelectric domain wall by a point defect", "material": "Hf₀.₅Zr₀.₅O₂ (ordered, in planes that alternate along c)", "phase": "the polar orthorhombic phase (Pca2₁), with its long axis a, its polar and spacer layers of oxygen stacked along b, and its polar axis c. Its non-polar parent is taken as the cubic fluorite", "condition": "on its own relaxed lattice", "wall": "180° wall on (100), with the tetragonal pattern reversed and the polar layers in register", "domains": "B is A under the operation (a,b,−c) about a cation's site of the cubic fluorite. The tetragonal pattern is the oxygen columns' alternating shift along a.", "route": "As the wall moves, the threefold oxygens pass through the cations' plane, into the next tetrahedron along c.", "defect": "Sr in place of Hf, with a charge of −2", "site": "at (0, 0, 0) of the non-polar parent's cell", "method": "Plane-wave PAW DFT at 0 K, with no applied field and no zero-point energy, in our DFT code, whose builds are named with the runs below. The main method is r²SCAN+rVV10, on whose forces the structures were relaxed. The periodic cell has 192 sites and two walls, and is 42 Å long. Its vectors are held at the clean cell's, midway through a step. The defect repeats every 7.1 Å along the wall, one to 51 Å², and every energy is for that area. A uniform background balances its charge, with no correction. Its images make a charged sheet, whose field can attract a wall that is more polarisable than a domain. One wall was put at 6 places, 2.6 Å apart. At each, the defect began on its own site, wherever the switching had carried that, and its diffusion wasn't searched. Deep in a domain the defect lies 11.8 Å or more from either wall. Each time DFT relaxed it, the learned potential PET-MAD then relaxed 11 shaken copies, and DFT tried the lowest other forms that it found, and those from the wall's other places, if any. PET-MAD also relaxed up to 12 starts each time with one nearby oxygen moved by about 1 Å. DFT tried up to three low forms from those, and any like forms from the other places, short of a hop, which lowered none of the structures. A wall's stated distance leaves out any slide or lean of under a fifth of a step. At its lowest place, the host's moves and any empty site count from a clean cell whose wall lies only about there, which can shift them by 0.1 Å or more. A climbing elastic band joins each place to the next. It began on the clean wall's path, and on another too where PET-MAD found a lower one from other orders of the moving rows. The values in r²SCAN, PBEsol, LDA and HSE06 are single points on the main method's structures, stretched to each one's own lattice, which tend to agree better than separate relaxations would. Our DFT code's energies are on a shifted 2×2×1 k-mesh, at a cutoff of 540 eV (510 in HSE06). Its search for lower electronic states was on for each of those points, which were closed shells, without spin.", "numerical_checks": "For 55 cases in AlN, GaN and ZnO, a cell of 1.5 or 2 times the area, with longer columns, changed 54 bindings by 0.012 eV on average (7% of their mean size, and 0.15 eV at most, though some under 0.04 eV rose by half or more), and one by 0.22 eV, or 46% (GaN's N vacancy with a charge of +3, which took another form in the wider cell). But the barrier through the defect, less the clean wall's, fell in 46 of the 47 that have one, on average by about 100% of its mean size, and in nine enough to change its sign. For three defects in PbTiO₃, at 2.25 times the area, those two changes were 27% and 87%. For six at HfO₂'s Pbca wall, at twice the area, they were 7% and 104%, and for a charged vacancy the second changed sign. At another of HfO₂'s (010) walls three bindings fell by 8 to 38%, most for a charged vacancy that had held the wall partway through a step. So barriers, and such bindings, hold only for the cell that is named. Other walls of fluorites, and the niobates, hadn't been compared so. In 16 cases VASP's bindings on the same structures differed by 4% on average. Three times as many shaken copies changed none of 15 defects in AlN, HfO₂ and PbTiO₃ by over 1 meV, but shakes can miss a lower form altogether. Only fluorites can have had such starts, and the method says if they did. ", "series": ["The 180° wall on (100), with the tetragonal pattern reversed and the polar layers in register, moving so that the threefold oxygens pass through the cations' plane, into the next tetrahedron along c, in Hf₀.₅Zr₀.₅O₂ (ordered, in planes that alternate along c), on its own relaxed lattice, with a defect at (0, 0, 0) of the non-polar parent's cell, in a supercell of 192 sites, changing the defect", "The 180° wall on (100), with the tetragonal pattern reversed and the polar layers in register, moving so that the threefold oxygens pass through the cations' plane, into the next tetrahedron along c, with Sr in place of a cation, with a charge of −2, at (0, 0, 0) of the non-polar parent's cell, in a supercell of 192 sites, changing the crystal"], "lab_check": "No measured wall energy, barrier or binding energy was found for HfO₂ or ZrO₂, so these values are unchecked. Of the first twelve 180° walls calculated in Hf₀.₅Zr₀.₅O₂, the main method's lowest is the one that is locally Pbca, which is the one that has been imaged (PMC8814215). That is a weak test, since earlier calculations agree. A preprint's line scans find more La at two of HfO₂'s walls than in the domains (arXiv:2603.15041), and our mark, set beforehand, was that La paired with a vacancy binds by over 0.05 eV at more than half of the walls. It does so at four of the six that were calculated, one of them by only 0.07 eV, and the other two give no binding, since the vacancy hops. That too is weak, as it tests only a sign, and our rule for telling a hop was settled after those runs.", "frame": "The wall lies in the xy plane, with the domain A above it and B below, and a step moves it upwards, so that B grows. From the non-polar parent, A's cations are shifted against its anions towards +x, and B's towards −x, and at a 90° wall both towards +z as well. A row is a line of atoms along x.", "meanings": "The binding energy is how far the lowest of the wall's places lies below the defect deep in the domain that it prefers. It's about zero or negative for a defect that repels the wall. The highest climb is the largest rise from any place to a later one as the wall passes, where steps beyond those calculated are taken to have the clean barrier.", "binding_energy_eV": {"r²SCAN+rVV10": 0.271, "r²SCAN": 0.271, "PBEsol": 0.254, "LDA": 0.277, "HSE06": 0.285}, "energy_deep_in_B_less_that_deep_in_A_eV": {"r²SCAN+rVV10": 0.006, "r²SCAN": 0.008, "PBEsol": 0.007, "LDA": 0.003, "HSE06": 0.011}, "clean_wall's_barrier_eV": {"r²SCAN+rVV10": 0.112, "r²SCAN": 0.105, "PBEsol": 0.116, "LDA": 0.138, "HSE06": 0.106}, "barrier_of_the_step_through_the_defect_upwards_and_downwards_eV": {"r²SCAN+rVV10": [0.055, 0.303], "r²SCAN": [0.069, 0.327], "PBEsol": [0.07, 0.293], "LDA": [0.06, 0.279], "HSE06": [0.086, 0.364]}, "highest_climb_to_pass_the_defect_upwards_and_downwards_eV": {"r²SCAN+rVV10": [0.48, 0.447], "r²SCAN": [0.479, 0.442], "PBEsol": [0.472, 0.424], "LDA": [0.51, 0.463], "HSE06": [0.498, 0.469]}, "agreement": "The methods agree on the sign of the defect's binding energy to the wall, and span 11% of the largest value. The methods agree on the sign of the barrier of the step through the defect, as the mean of its two directions, less the clean wall's, and span 74% of the largest value. The methods agree on the sign of the highest climb to pass the defect, in the harder direction, less the clean wall's barrier, and span 9% of the largest value.", "as_the_wall_passes": {"states": ["defect deep in A", "wall 6.5 Å below the defect", "top of band 1", "wall 3.9 Å below the defect", "top of band 2", "wall 1.2 Å below the defect", "top of band 3", "wall 0.8 Å above the defect", "top of band 4", "wall 4.0 Å above the defect", "top of band 5", "wall 6.6 Å above the defect", "defect deep in B"], "energies_eV": {"r²SCAN+rVV10": [0.0, 0.034, 0.176, 0.078, 0.166, -0.023, 0.032, -0.271, 0.209, 0.023, 0.083, -0.019, 0.006], "r²SCAN": [0.0, 0.036, 0.169, 0.084, 0.171, -0.013, 0.056, -0.271, 0.208, 0.031, 0.074, -0.017, 0.008], "PBEsol": [0.0, 0.032, 0.17, 0.076, 0.17, -0.03, 0.039, -0.254, 0.218, 0.024, 0.081, -0.019, 0.007], "LDA": [0.0, 0.03, 0.187, 0.072, 0.176, -0.058, 0.002, -0.277, 0.234, 0.013, 0.097, -0.023, 0.003], "HSE06": [0.0, 0.038, 0.173, 0.09, 0.184, -0.007, 0.079, -0.285, 0.213, 0.031, 0.069, -0.02, 0.011]}}, "in_r²SCAN+rVV10": {"clean_wall_energy_mJ_per_m2": 250, "single_domain": {"lattice_Å": {"a": 5.251, "b": 5.039, "c": 5.063}, "change_of_polarisation_as_the_wall_passes_by_Berry_phases_µC_per_cm2": 134.4}, "deep_in_A": {"Sr in place of Hf": {"distances_to_the_nearest_counter_ions_Å": [2.26, 2.33, 2.38, 2.44, 2.45, 2.46, 2.46, 3.12], "Bader_charge": 1.58}, "furthest_move_of_a_host_atom": "O, by 0.39 Å"}, "deep_in_B": {"Sr in place of Hf": {"distances_to_the_nearest_counter_ions_Å": [2.26, 2.33, 2.38, 2.43, 2.45, 2.46, 2.46, 3.11], "Bader_charge": 1.58}, "furthest_move_of_a_host_atom": "O, by 0.40 Å"}, "at_the_lowest_of_the_wall's_places": {"Sr in place of Hf": {"distances_to_the_nearest_counter_ions_Å": [2.25, 2.3, 2.34, 2.44, 2.46, 2.52, 2.86, 2.94], "Bader_charge": 1.58}, "furthest_move_of_a_host_atom": "O, by 0.39 Å"}}, "from_the_last_filled_level_to_the_first_empty_one_on_the_k-mesh_deep_in_A_deep_in_B_and_at_the_lowest_place_eV": {"about": "The charged sheet bends the bands across this cell, which can narrow these by 1 eV or more, and in a squat cell its images can widen them. So they're neither the crystal's gap nor a lone defect's level.", "r²SCAN+rVV10": [3.32, 3.32, 3.06], "HSE06": [4.3, 4.29, 4.01], "with_the_walls_and_no_defect": {"r²SCAN+rVV10": 4.36, "HSE06": 5.48}}, "structure_in_r²SCAN+rVV10": {"about": "The atoms within 3.9 Å of the defect at the lowest of the wall's places, in Å from it.", "atoms": ["Sr 0.000 0.000 0.000", "O -0.712 -1.976 -0.806", "O 1.324 1.104 -1.531", "O 0.501 -0.848 2.119", "O -1.405 1.459 1.366", "O -1.354 1.221 -1.654", "O 1.262 1.723 1.337", "O 2.693 -0.793 0.528", "O -2.806 -0.737 0.452", "O 1.785 -1.634 -1.987", "Zr 2.380 0.107 2.355", "O -0.335 3.270 -0.728", "Zr -2.457 2.394 -0.254", "Zr 2.478 2.413 -0.286", "Hf 0.064 2.426 -2.581", "Zr -2.742 0.115 2.324", "O -0.624 -0.921 -3.435", "Hf -0.132 2.421 2.701", "Hf -0.032 -2.705 -2.506", "Zr -2.585 -2.625 -0.286", "Zr 2.606 -2.645 -0.254", "Hf -0.121 -2.598 2.689", "O 1.164 -3.394 1.160", "Zr 2.481 0.050 -2.890", "Zr -2.530 0.096 -2.901"]}, "run_times": ["r²SCAN+rVV10 relaxation of the unit cell in our DFT code, with starts or steps proposed by the learned potential PET-MAD, and its Berry phases (12 atoms): 55 s on 8 vCPUs (AMD EPYC).", "r²SCAN+rVV10 relaxations and elastic bands of a clean wall in our DFT code, with starts or steps proposed by the learned potential PET-MAD and a rough term for long-range fields (96 atoms): 1,049 s on 16 vCPUs (AMD EPYC).", "r²SCAN+rVV10 single points in our DFT code, with a search for lower electronic states, 3 runs (96 to 192 atoms): 514 to 2,421 s each on 16 vCPUs (AMD EPYC, Intel Xeon).", "r²SCAN+rVV10 relaxations and elastic bands of the clean wall in the defect's cell, in our DFT code, with starts or steps proposed by the learned potential PET-MAD (192 atoms): 2,527 s on 32 vCPUs (AMD EPYC).", "r²SCAN+rVV10 relaxations of the defect with the wall at one place, in our DFT code, with starts or steps proposed by the learned potential PET-MAD, 8 runs (192 atoms): 288 to 2,305 s each on 16 vCPUs (AMD EPYC, Intel Xeon).", "r²SCAN+rVV10 relaxations in our DFT code, where the defect's forms at the wall's places differed, from each other's (192 atoms): 1,698 s on 16 vCPUs (Intel Xeon).", "a search by the learned potential PET-MAD for forms of the defect with one anion moved far, and r²SCAN+rVV10 relaxations in our DFT code of any low ones, 8 runs (192 atoms): 108 to 518 s each on 16 vCPUs (AMD EPYC, Intel Xeon).", "r²SCAN+rVV10 elastic bands of one step of the wall, in our DFT code, with starts or steps proposed by the learned potential PET-MAD, 5 runs (192 atoms): 1,415 to 3,422 s each on 16 vCPUs (AMD EPYC, Intel Xeon).", "r²SCAN relaxation of the unit cell in our DFT code, with starts or steps proposed by the learned potential PET-MAD, and its Berry phases (12 atoms): 61 s on 8 vCPUs (AMD EPYC).", "r²SCAN single points in our DFT code, with a search for lower electronic states, 2 runs (192 atoms): 1,567 to 2,642 s each on 16 vCPUs (AMD EPYC).", "PBEsol relaxation of the unit cell in our DFT code, with starts or steps proposed by the learned potential PET-MAD, and its Berry phases (12 atoms): 62 s on 8 vCPUs (AMD EPYC).", "PBEsol single points in our DFT code, with a search for lower electronic states, 2 runs (192 atoms): 370 to 505 s each on 16 vCPUs (AMD EPYC, Intel Xeon).", "LDA relaxation of the unit cell in our DFT code, with starts or steps proposed by the learned potential PET-MAD, and its Berry phases (12 atoms): 55 s on 8 vCPUs (AMD EPYC).", "LDA single points in our DFT code, with a search for lower electronic states, 2 runs (192 atoms): 613 to 1,835 s each on 16 vCPUs (Intel Xeon).", "HSE06 relaxation of the unit cell in our DFT code, with starts or steps proposed by the learned potential PET-MAD (12 atoms): 60 s on 8 vCPUs (AMD EPYC).", "HSE06 single points in our DFT code, with a search for lower electronic states, 2 runs (192 atoms): 3,895 to 10,447 s each on 32 vCPUs (AMD EPYC)."]}